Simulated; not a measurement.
{"formula": "K2Te2", "space_group": "P6_3/mmc", "property": "refractive index and optical absorption", "method": {"name": "r²SCAN+rVV10 by independent particles, moved to HSE06's gap, without excitons, local fields, phonons or spin–orbit coupling", "program": "dft", "known_error": "In our tests on 54 crystals with direct gaps over 1.2 eV, it missed the refractive index measured below the gap by 3% on average, while Abbe numbers were about a quarter too high, and absorption near the edge was often only half the measured."}, "notes": ["Local fields, which are strong in a molecule or a molecular ion, would lower the index most along its bonds, and can halve the birefringence. If p, d or f levels of Te form a band edge, spin–orbit coupling mixes them, which can brighten a weak or forbidden transition, though not one that parity forbids, and can shrink the spread between polarisations.", "The onsets share the error of HSE06's gap. In our tests on 150 semiconductors to which it gave 1 to 4 eV, HSE06 missed the measured gap by 0.3 eV on average, and was up to about 1 eV too narrow in ionic ones.", "The remaining notes are on the crystal's structure and ground state.", "A real form can lie above another if it is made at high pressure or temperature. DFT can also misrank two forms, as r²SCAN puts rutile above anatase, and hcp Co above bcc.", "Without spin–orbit coupling, a narrow gap in r²SCAN+rVV10 of a compound of Sb, Te, Hg or Tl can be too wide as well as too narrow.", "With spin–orbit coupling a gap in r²SCAN+rVV10 is usually too narrow, so it needn't be nearer the real one than the gap without."], "caution": "Some of these results are doubtful; see the notes after them.", "structure": {"cell": {"a": 5.557, "c": 12.147}, "sites": [["K", "2a", 0, 0, 0], ["K", "2c", "1/3", "2/3", 0.25], ["Te", "4f", "1/3", "2/3", 0.6342]], "relaxed_in": "r²SCAN+rVV10", "starting_structure": "a calculated one from the Materials Project"}, "values": {"refractive_index_at_long_wavelengths": 2.19, "electronic_permittivity": 4.79, "refractive_index_at_589_nm": 2.48, "refractive_index_at_589_nm_by_polarisation": {"across c": 2.0, "along c": 3.24}, "birefringence_at_long_wavelengths": 0.567, "birefringence_at_589_nm": 1.243, "abbe_number": null, "onset_of_direct_absorption_at_1_per_μm_eV": 1.49, "onset_above_band_gap_eV": 0.03, "onset_of_direct_absorption_at_10_per_μm_eV": 2.49, "direct_absorption_at_589_nm_per_μm": 3.5, "efficiency_of_an_ideal_solar_cell_0.5_μm_thick_by_direct_absorption_percent": 29.9}, "ground_state": {"method": "r²SCAN+rVV10", "program": "dft", "energy_above_hull_meV_per_atom": 17, "magnetic_order": "none"}, "notes_on_the_results": {"notes": ["Every transition is moved up by 0.51 eV, which makes the least direct gap 1.45 eV, as in HSE06. That is also its band gap.", "The transition across r²SCAN+rVV10's least direct gap, at Γ, is weak: its Kane energy 2|p|²/m is 0.89 eV, as a mean over polarisations (1.3 across c and 0.00 along c). That is summed over the 2 transitions within about 0.03 eV of the lowest. The first transition at that point whose mean Kane energy is 1 eV or more lies 2.07 eV higher.", "Some polarisation reaches 1 per μm at 1.47 eV, and at 1.87 eV all of them do, a spread of 0.40 eV. By axis, it is first reached at 1.47 eV across c and 1.87 eV along c.", "Up to 8 eV, the mean ε₂, smoothed, has peaks of 5.9 at 2.7 eV, 6.1 at 5.2 eV and 8.6 at 6.1 eV.", "Light of 589 nm lies above the direct gap, so the index there is the real part of a complex one, which we haven't tested and which can change fast with the wavelength. The mean index rises by 0.4886 from 656 to 486 nm, for an Abbe number of 3.0, which doesn't count, since the crystal absorbs at or near those wavelengths.", "Sunlight (AM1.5G) offers 30.7 mA/cm² above the band gap of 1.45 eV, of which a film 500 nm thick on a mirror, with no reflection at its front, absorbs 28.1. With only the radiative loss of a perfect absorber with that gap, a film's efficiency would be 29.9%.", "Spin–orbit coupling, which is left out, narrows the least direct gap by 0.27 eV, and may move the onsets by as much. The absorption at 589 nm could then be much stronger.", "The remaining notes are on the crystal's structure and ground state.", "The crystal lies 17 meV per atom above another structure of this formula, one built by analogy with a form of RbTe, in space group Pbam."]}, "run_times": {"this_property": ["HSE06 single point with band energies (8 atoms, 75 k-points, bands at 4 k-points): 25 s on 16 vCPUs (AMD EPYC).", "r²SCAN+rVV10 single point with independent-particle optics, 2 runs (8 atoms, 147 k-points): 20 s (1 k-point for the optics, 15 empty bands) and 2.9 min (55 empty bands) on 4 vCPUs (AMD EPYC).", "Together these used 20 vCPU-minutes."]}}